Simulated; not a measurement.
{"formula": "ScZr2AgN", "space_group": "P4/mmm", "property": "orbital make-up of the electronic states", "method": {"name": "r²SCAN, with Löwdin's projections of the states", "program": "our DFT code", "known_error": "In our tests on 61 crystals, our DFT code and VASP agreed within 0.05 eV on a centre and 1 point on a share nine times in ten, but another choice of orbitals often changes a share by 10 to 60% of itself, and typically moves a centre by 0.1 eV, or by 0.3 for an early metal's d and 0.7 for a metal's p."}, "notes": ["Our DFT code projects the states on free atoms' orbitals, made orthogonal by Löwdin's method, and our own script averages over energy, so counts and shares are approximate.", "A shell's centre is the mean energy of the middle 80% of its filled states, over all its element's atoms, and its marks are the means around their 10% and 90% points. Its count includes its share of the bonds, so a formally empty shell has one too.", "What a shell has below the lowest energy that is counted, as in the 2s bands of N, O and F, is left out, so its count can be short.", "Energies are from the Fermi level, and states are counted down to −12 eV. A shell may have gaps between its marks, so its centre is a mean and needn't be a level. Weight in a distant band can pull a mark far out, and the centre too.", "Densities of states are of both spins, and are converged to about 5%, except beside narrow peaks and in dips. Those at the Fermi level are averaged over about 0.1 eV, so beside a steep edge they take in its tail.", "The rest of the states lies in shells that aren't named, such as most elements' outer s, or in no orbital, as between the atoms. Most metals' empty p shells aren't projected on, so their neighbours' counts and shares take in part of that weight.", "The d shell of Sc is wide enough to take in part of the neighbours' states, so its weight in the filled states and at the Fermi level can be too high."], "values": {"filled_shells": {"Sc 3d": {"electrons_per_atom": 1.8, "centre_eV": -1.88, "lower_mark_eV": -5.2, "upper_mark_eV": -0.3}, "Zr 4d": {"electrons_per_atom": 2.9, "centre_eV": -1.99, "lower_mark_eV": -5.3, "upper_mark_eV": -0.4}, "Ag 4d": {"electrons_per_atom": 9.7, "centre_eV": -4.85, "lower_mark_eV": -5.1, "upper_mark_eV": -4.4}, "N 2p": {"electrons_per_atom": 4.1, "centre_eV": -4.79, "lower_mark_eV": -6.0, "upper_mark_eV": -3.5}}, "states_at_the_fermi_level_per_eV_per_atom": 0.46, "mean_states_per_eV_per_atom_in_ranges_from_the_fermi_level": {"−1.5 to 0 eV": 0.75, "−0.3 to 0 eV": 0.48, "0 to 0.3 eV": 0.45, "0 to 1.5 eV": 0.71}, "shares_at_the_fermi_level_percent": {"Zr 4d": 58, "Sc 3d": 22, "Ag 4d": 5, "N 2p": 2, "the rest": 13}, "states_at_the_fermi_level_per_eV_per_atom_of_its_element": {"Sc 3d": 0.52, "Zr 4d": 0.67, "Ag 4d": 0.12, "N 2p": 0.039}}, "structure": {"cell": {"a": 4.464, "c": 4.407}, "sites": [["Sc", "1a", 0, 0, 0], ["Zr", "2e", 0, 0.5, 0.5], ["Ag", "1c", 0.5, 0.5, 0], ["N", "1b", 0, 0, 0.5]], "relaxed_in": "r²SCAN", "starting_structure": "a calculated one from the Alexandria database"}, "ground_state": {"method": "r²SCAN", "program": "our DFT code", "energy_above_hull_meV_per_atom": 49, "magnetic_order": "none"}, "notes_on_the_results": {"notes": ["Within 1.5 eV of the Fermi level the density of states, per eV and atom and averaged over about 0.1 eV, is highest (1.33) at +1.30 eV. Within 1.5 eV of the Fermi level it is lowest (0.34) at −1.45 eV."]}, "run_times": {"this_property": ["Our DFT code, r²SCAN single point with density of states (5 atoms, 8×8×8 k-mesh, 15×15×15 k-mesh for the density of states): 26 s on 4 vCPUs (AMD EPYC)."]}}